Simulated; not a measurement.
{"formula": "WCrPt14", "space_group": "P4/mmm", "property": "relaxed structure and formation energy", "method": {"name": "r²SCAN", "program": "our DFT code", "known_error": "On magnetic metals in our tests, it missed measured formation enthalpies by 0.08 eV per atom and volumes by 2% on average. Its competing phases and elements may have used any of our builds. Put on one zero, their energies agreed within 0.13 meV per atom in nine of ten, but about one magnetic run in fifty ended in another state."}, "notes": ["A learned potential took the relaxation's first steps, and DFT finished it. No distortion of lower symmetry was looked for, except any that an order of spins or orbitals brings, so the crystal may be unstable against one.", "The values with spin–orbit coupling rest on a further run, with no atom moved and the spins started along c. All the others leave it out. In our tests on six compounds, our DFT code and VASP differed by 0.01 eV per atom on average in the coupling's effect on the formation energy.", "The hull is built from a list of measured and predicted phases of these elements, in the same method. Most of those were relaxed by a learned potential and then loosely by DFT, which in a few left the potential's cell as it was.", "In our tests the cohesive energies of 22 transition metals missed by 0.4 eV per atom on average, and a compound carries its elements' errors in proportion.", "The states at the Fermi level are averaged over about 0.1 eV.", "A label such as Pt1 counts that element's sites, in the structure's order.", "The formation energy is relative to bcc W, antiferromagnetic bcc Cr and fcc Pt.", "Our list of phases has no other structure of this formula, so none was compared.", "r²SCAN puts the magnetic metals Cr, Fe and Co too low in energy beside many of their compounds, so one that has been made can seem unstable, most of all where that element is among its competing phases. In our tests, the formation energies of CoSb, Co₂P, Zr₂Co, HfCo₂, FeGe, FeSi and Cr₃Si lay about 0.1 to 0.2 eV per atom above measured ones, but those of Pt's alloys with Cr or Fe (CrPt₃, FePt, FePt₃ and Fe₃Pt) lay about as far below.", "r²SCAN can give a metal moments that are too large, or that the real one lacks, and can choose the wrong order."], "structure": {"cell": {"a": 5.549, "c": 7.878}, "sites": [["W", "1a", 0, 0, 0], ["Cr", "1c", 0.5, 0.5, 0], ["Pt", "1b", 0, 0, 0.5], ["Pt", "1d", 0.5, 0.5, 0.5], ["Pt", "2e", 0, 0.5, 0.5], ["Pt", "2f", 0, 0.5, 0], ["Pt", "8r", 0.2494, 0.2494, 0.2408]], "relaxed_in": "r²SCAN", "before_relaxation": {"source": "a calculated one from the Alexandria database", "space_group": "P4/mmm", "cell": {"a": 5.611, "c": 7.865}, "sites": [["W", "1a", 0, 0, 0], ["Cr", "1c", 0.5, 0.5, 0], ["Pt", "1b", 0, 0, 0.5], ["Pt", "1d", 0.5, 0.5, 0.5], ["Pt", "2e", 0, 0.5, 0.5], ["Pt", "2f", 0, 0.5, 0], ["Pt", "8r", 0.2499, 0.2499, 0.2414]]}}, "values": {"formation_energy_eV_per_atom": -0.191, "energy_above_hull_meV_per_atom": 18, "cohesive_energy_eV_per_atom": 5.88, "band_gap_eV": 0.0, "states_at_fermi_level_per_eV_per_atom": 0.95, "unenhanced_sommerfeld_coefficient_mJ_per_K2_per_mol_of_atoms": 2.23, "density_g_per_cm3": 20.31, "volume_Å3_per_atom": 15.16, "magnetic_order": "antiferromagnetic", "kind_of_order_is_decided_in_this_method": true, "net_moment_μB_per_formula_unit": 0.0, "formation_energy_with_spin_orbit_eV_per_atom": -0.175, "band_gap_with_spin_orbit_eV": 0.0, "states_at_fermi_level_with_spin_orbit_per_eV_per_atom": 0.97, "dimensions_of_bonding": 3, "is_polar": false, "nearest_neighbours_Å": {"Cr–Pt": 2.73, "Pt–Pt": 2.73, "W–Pt": 2.73}, "neighbours": {"W": "12 Pt (8 at 2.73 and 4 at 2.77 Å) [cuboctahedron]", "Cr": "12 Pt (8 at 2.73 and 4 at 2.77 Å) [cuboctahedron]", "Pt1, Pt2 and Pt3": "12 Pt at 2.77 to 2.83 Å [cuboctahedron]", "Pt4": "8 Pt at 2.73 Å, 2 W at 2.77 Å and 2 Cr at 2.77 Å [cuboctahedron]", "Pt5": "1 W at 2.73 Å, 10 Pt at 2.73 to 2.83 Å and 1 Cr at 2.73 Å [cuboctahedron]"}, "shortest_distances_of_other_pairs_Å": {"W–Cr": 3.92}, "lowest_mixture_of_other_formulas": [{"formula": "WPt8", "space_group": "I4/mmm", "share_of_atoms": 0.562, "formation_energy_eV_per_atom": -0.208, "structure_is_from": "OQMD"}, {"formula": "CrPt5", "space_group": "Cmmm", "share_of_atoms": 0.25, "formation_energy_eV_per_atom": -0.239, "structure_is_from": "Alexandria"}, {"formula": "CrPt8", "space_group": "I4/mmm", "share_of_atoms": 0.188, "formation_energy_eV_per_atom": -0.17, "structure_is_by_analogy": true}], "energy_above_that_mixture_meV_per_atom": 18}, "run_times": {"relaxation_and_ground_state": ["The learned potential PET-OMat, first guess at the structure, which DFT may not use (16 atoms): 7 s on 4 vCPUs (AMD EPYC).", "Our DFT code, r²SCAN single point, 2 runs (16 atoms, spin-polarised): 22 s (36 k-points) and 44 s (192 k-points, light settings) on 4 vCPUs (Intel Xeon).", "Our DFT code, r²SCAN single point, 11 runs (spin-polarised): from 13 s (16 atoms, 245 k-points, light settings) to 87 s (32 atoms, 432 k-points) on 16 vCPUs, summing to 7.0 min.", "Our DFT code, r²SCAN relaxation, 4 runs (spin-polarised): from 23 s (16 atoms, 150 k-points, 5 steps) to 4.6 min (32 atoms, 432 k-points, 4 steps) on 16 vCPUs (Intel Xeon), summing to 7.0 min.", "Our DFT code, r²SCAN single point with band energies (32 atoms, 432 k-points, bands at 58 k-points, spin-polarised): 3.1 min on 16 vCPUs (Intel Xeon).", "Our DFT code, r²SCAN single point with density of states (32 atoms, 54 k-points, 432-point k-mesh for the density of states, spin-polarised): 63 s on 16 vCPUs (Intel Xeon).", "Our DFT code, r²SCAN+SOC single point with density of states (32 atoms, 54 k-points, 432-point k-mesh for the density of states): 5.6 min on 16 vCPUs (Intel Xeon).", "Together these used 6.4 vCPU-hours."]}}